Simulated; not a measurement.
{"formula": "TlSn2Br5", "space_group": "I4/mcm", "property": "lattice thermal conductivity", "of": {"temperature_K": 600}, "method": {"name": "the phonons' Boltzmann equation by relaxation times, with three-phonon and isotope scattering, and wave-like tunnelling between branches, on forces from r²SCAN+rVV10", "program": "The DFT code and phono3py 4.13, with our own scripts for the force constants", "known_error": "In our tests near 300 K, some in PBEsol, crystals that were too anharmonic for this method or had imaginary modes came out at 0.3 to 4 times the measured value."}, "notes": ["The crystal is taken as perfectly ordered, and any mixing of its elements on one kind of site, as in a solid solution, would usually lower the conductivity, and greatly if their masses differ widely.", "Wavevectors q are in the reciprocal axes of the conventional cell.", "The vibrations are calculated without spin–orbit coupling, which can shift them with such heavy atoms.", "The remaining notes are on the crystal's structure and ground state.", "Without spin–orbit coupling, the gap in r²SCAN+rVV10 of a halide of Tl or Pb is typically about 10% too narrow."], "caution": "Some of these results are doubtful; see the notes after them.", "values": {"conductivity_W_per_m_K": null}, "structure": {"cell": {"a": 8.291, "c": 14.249}, "sites": [["Tl", "4a", 0, 0, 0.25], ["Sn", "8h", 0.1749, 0.6749, 0], ["Br", "4c", 0, 0, 0], ["Br", "16l", 0.1604, 0.6604, 0.3606]], "relaxed_in": "r²SCAN+rVV10", "starting_structure": "a calculated one from the Materials Project"}, "ground_state": {"method": "r²SCAN+rVV10", "program": "dft", "energy_above_hull_meV_per_atom": 0, "magnetic_order": "none"}, "notes_on_the_results": {"notes": ["The conductivity isn't settled, since the fitted force constants give imaginary phonons, among them one of 2i cm⁻¹ at q = (1/2, 1/2, 0) (in the Brillouin zone of I4/mcm), moving the atoms mostly perpendicular to c, with 88% of its kinetic energy on Sn, which may be the fit's error or a real instability.", "With the imaginary modes simply left out, phono3py gives 0.27 W/(m K) at 600 K, as a mean over directions, with principal values from 0.20 to 0.30. That is by relaxation times and tunnelling, and without four-phonon scattering. It may be far off, and counts as no value. In our test in DFT, five real crystals with modes of up to 110i cm⁻¹ came out at 0.3 to 1.9 times their measured conductivities.", "In its harmonic spectrum, by frozen waves, a mode at Γ or on the zone's boundary is too soft, beside the calculation's noise, to be sure of its frequency or that it's real."]}, "run_times": {"this_property": ["Drawing of randomly displaced supercells: 1 s on 4 vCPUs (AMD EPYC).", "r²SCAN+rVV10 single point, 68 runs: from 8 s (48 atoms, 4 k-points) to 25 s (80 atoms, 4 k-points) on 16 vCPUs (AMD EPYC), summing to 15 min.", "r²SCAN+rVV10 single point, 4 runs: from 15 s (48 atoms, 2 k-points) to 20 s (64 atoms, 1 k-point) on 4 vCPUs (AMD EPYC), summing to 72 s.", "r²SCAN DFPT permittivity and Born charges with their ground state (16 atoms, 32 k-points, further k-points of its own for the field's response): 27 s on 16 vCPUs (AMD EPYC).", "phono3py, harmonic phonons, after a fit of force constants to given forces (16 atoms, 490 q-points): 46 s on 16 vCPUs (AMD EPYC).", "phono3py, phonon Boltzmann transport by relaxation times with three-phonon scattering, after a fit of force constants to given forces (16 atoms, 490 q-points): 2.5 min on 16 vCPUs (AMD EPYC).", "Together these used 5.0 vCPU-hours."]}}